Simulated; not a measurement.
{"formula": "FeCl2", "space_group": "C2/m", "property": "band gap and magnetic moments under pressure", "method": {"name": "r²SCAN+U+rVV10 (U = 2.5 eV on Fe), from cells of slightly less and more volume with the shape and atoms relaxed, at 0 K", "program": "dft", "known_error": "In our tests of r²SCAN on nine mostly stiff crystals without moments, the gap's dE/d ln V was on average 1.0 eV from the measured one and its dE/dP 7 meV per GPa, though a soft crystal's error per GPa can be many times that, and those tests say nothing of a magnet's slopes."}, "notes": ["Its molecules, chains or layers are only weakly bound to one another, so the modulus, and any slope per GPa, is rough.", "The remaining notes are on the crystal's structure and ground state.", "In our tests on five chlorides and bromides, the gap in r²SCAN with a U was up to 1.5 eV too narrow.", "r²SCAN+U+rVV10 can choose the wrong magnetic order, or give one to a crystal that really has none.", "With a U, an order of the d orbitals can distort a crystal far more than it really does."], "caution": "The crystal's structure or ground state is in some doubt; see the notes after the results.", "structure": {"cell": {"a": 6.283, "b": 3.543, "c": 5.809, "beta": 90.01}, "sites": [["Fe", "2a", 0, 0, 0], ["Cl", "4i", 0.3343, 0, 0.7622]], "relaxed_in": "r²SCAN+U+rVV10 (U = 2.5 eV on Fe)", "starting_structure": "a calculated one from the Materials Project"}, "values": {"gap_slope_with_pressure_meV_per_GPa": -46.8, "gap_slope_with_log_volume_eV": 1.04, "least_direct_gap_slope_with_log_volume_eV": 1.03, "log_moment_slope_with_log_volume": 0.01, "hydrostatic_bulk_modulus_GPa": 22.2}, "measured": ["Measured on FeCl2 (R-3m): bulk modulus 35.3 GPa."], "ground_state": {"method": "r²SCAN+U+rVV10", "program": "dft", "energy_above_hull_meV_per_atom": 0, "band_gap_eV": 2.58, "magnetic_order": "antiferromagnetic"}, "notes_on_the_results": {"notes": ["With 2% less and more volume (steps of 0.02 in ln V), and the shape and atoms relaxed, in the same magnetic order, the pressure changes by +0.49 and −0.40 GPa, which is a bulk modulus of 22.2 GPa. Each 1% of volume changes a by 0.15%, b by 0.14% and c by 0.71%, and the angles too.", "The r²SCAN+U+rVV10 gap changes by −22 meV when squeezed and by +20 meV when stretched, so dE/d ln V is 1.04 eV and dE/dP is −46.8 meV per GPa.", "The least direct gap changes by −21 meV when squeezed and by +20 meV when stretched, so its dE/d ln V is 1.03 eV and its dE/dP is −46.5 meV per GPa.", "The integral of the spin density's size, which is 1.34 μB per atom, changes by −0.03% when squeezed and by +0.03% when stretched, so d ln m/d ln V is 0.01.", "The remaining notes are on the crystal's structure and ground state.", "The crystal's relaxation began in space group P-3m1 with 3 atoms in the primitive cell, and didn't keep that symmetry.", "Learned potentials relaxed some other structures of this formula and put them higher, and DFT didn't calculate them, so one may still be lower."]}, "run_times": {"this_property": ["r²SCAN+U+rVV10 relaxation in a fixed cell, 9 runs (6 atoms, 324 k-points, spin-polarised): from 8 s (1 step) to 15 s (3 steps) on 16 vCPUs (AMD EPYC), summing to 1.8 min.", "r²SCAN+U+rVV10 single point with band energies, 3 runs (6 atoms, 324 k-points, bands at 63 k-points, spin-polarised): 9 to 12 s each on 16 vCPUs (AMD EPYC), summing to 31 s.", "Together these used 37 vCPU-minutes."]}}